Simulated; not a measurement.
{"formula": "AgMn2GeTe4", "space_group": "I-42m", "property": "magnetic ground state among collinear orders", "method": {"name": "r²SCAN+rVV10", "program": "dft", "known_error": "On metals of V to Ni other than oxides and halides in our tests, it told rightly whether a magnet has a net moment or is an antiferromagnet in 82 of 96, made strong magnets' net moments 14% too large on average, and gave moments to 13 of 22 that have no magnetic order. Its competing phases and elements may have used any of our builds. Put on one zero, their energies agreed within 0.13 meV per atom in nine of ten, but about one magnetic run in fifty ended in another state."}, "notes": ["The moments are spins alone, and a site's is that within a sphere whose radius is about 0.4 of its atom's shortest bond.", "The values with spin–orbit coupling rest on a further run, with no atom moved and the spins started along c. All the others leave it out.", "Moments that are too large can reverse the polarisation's sign, as they do in iron.", "In our tests, without rVV10, r²SCAN made most magnetic metals' net moments too large, a few by over half. A weak moment can be several times too large, and even a large one may not be real."], "caution": "Some of these results are doubtful; see the notes after them.", "values": {"magnetic_order": "ferromagnetic", "kind_of_order_is_decided_in_this_method": true, "net_moment_μB_per_formula_unit": 9.02, "magnetisation_T": 0.42, "site_moments_μB": {"Mn": 4.31, "Ge": -0.04, "Te": -0.05}, "spin_polarisation_at_fermi_level_percent": -32, "with_spin_orbit": {"sizes_of_spin_moments_μB": {"Mn": 4.31}, "net_spin_moment_μB_per_formula_unit": 9.02}, "without_it_on_the_same_k_points": {"sizes_of_spin_moments_μB": {"Mn": 4.31}, "net_spin_moment_μB_per_formula_unit": 9.03}, "list_of_orders": [{"order": "parallel spins", "energy_meV_per_magnetic_atom": 0}, {"order": "spins opposed in none of the Mn–Mn pairs at 4.49 Å and half at 6.20 Å", "energy_meV_per_magnetic_atom": 44}, {"order": "spins opposed in all of the Mn–Mn pairs at 4.49 Å and all at 6.20 Å", "energy_meV_per_magnetic_atom": 51}, {"order": "spins opposed in all of the Mn–Mn pairs at 4.49 Å and none at 6.20 Å", "energy_meV_per_magnetic_atom": 56}]}, "structure": {"cell": {"a": 6.35, "c": 12.397}, "sites": [["Ag", "2a", 0, 0, 0], ["Mn", "4d", 0, 0.5, 0.25], ["Ge", "2b", 0, 0, 0.5], ["Te", "8i", 0.2462, 0.2462, 0.3715]], "relaxed_in": "r²SCAN+rVV10", "starting_structure": "a calculated one from the Alexandria database"}, "ground_state": {"method": "r²SCAN+rVV10", "program": "dft", "energy_above_hull_meV_per_atom": 72}, "notes_on_the_results": {"notes": ["By their coarse meshes of k-points, the list's energies can be several meV off.", "The polarisation is averaged over about 0.1 eV, and is negative since it favours the minority spin.", "This is the lowest state found from eight collinear starts. The list's distances and energies, per Mn, are from rougher runs with fewer k-points, on the structure relaxed from parallel spins. With the two compared states relaxed and with the full k-points, the best other state of short period (spins opposed in all of the pairs at 4.49 Å and all at 6.20 Å) lies 48 meV per Mn higher. An order that turns over less often, as with two layers up and two down, or unevenly, as with one spin in four, lies closer to parallel spins, at +44 meV per Mn in the rougher runs, but isn't counted as the best other state. The list leaves out further states, from +58 up.", "The minority spin has a gap of 0.73 eV, with the Fermi level within 0.05 eV of its lower edge.", "The ground state's bands, in r²SCAN+rVV10, touch or overlap only slightly, and that functional can close a real gap."]}}